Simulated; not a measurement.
{"formula": "Ba3MgAg3", "space_group": "C2/m", "property": "orbital make-up of the electronic states", "method": {"name": "r²SCAN, with Löwdin's projections of the states", "program": "our DFT code", "known_error": "In our tests on 61 crystals, our DFT code and VASP agreed within 0.05 eV on a centre and 1 point on a share nine times in ten, but another choice of orbitals often changes a share by 10 to 60% of itself, and typically moves a centre by 0.1 eV, or by 0.3 for an early metal's d and 0.7 for a metal's p."}, "notes": ["Our DFT code projects the states on free atoms' orbitals, made orthogonal by Löwdin's method, and our own script averages over energy, so counts and shares are approximate.", "A shell's centre is the mean energy of the middle 80% of its filled states, over all its element's atoms, and its marks are the means around their 10% and 90% points. Its count includes its share of the bonds, so a formally empty shell has one too.", "Energies are from the Fermi level, and states are counted down to −12 eV, or −17 for Ba 5p. A shell may have gaps between its marks, so its centre is a mean and needn't be a level. Weight in a distant band can pull a mark far out, and the centre too.", "Densities of states are of both spins, and are converged to about 5%, except beside narrow peaks and in dips. Those at the Fermi level are averaged over about 0.1 eV, so beside a steep edge they take in its tail.", "The rest of the states lies in shells that aren't named, such as most elements' outer s, or in no orbital, as between the atoms. Most metals' empty p shells aren't projected on, so their neighbours' counts and shares take in part of that weight.", "The empty d shell of Ba is projected on for the shares, and not for the counts.", "The d shell of Ba is wide enough to take in part of the neighbours' states, so its weight at the Fermi level can be too high.", "These states are calculated without spin–orbit coupling, which would split Ba 5p."], "structure": {"cell": {"a": 13.144, "b": 4.722, "c": 16.591, "beta": 110.69}, "sites": [["Ba", "4i", 0.0219, 0, 0.3808], ["Ba", "4i", 0.1004, 0, 0.9223], ["Ba", "4i", 0.241, 0, 0.2355], ["Mg", "4i", 0.2537, 0, 0.5795], ["Ag", "4i", 0.377, 0, 0.4607], ["Ag", "4i", 0.4009, 0, 0.9215], ["Ag", "4i", 0.4488, 0, 0.7627]], "relaxed_in": "r²SCAN", "starting_structure": "a calculated one from the Alexandria database"}, "values": {"filled_shells": {"Ba 5p": {"electrons_per_atom": 6.0, "centre_eV": -14.44, "lower_mark_eV": -14.7, "upper_mark_eV": -14.2}, "Ag 4d": {"electrons_per_atom": 9.9, "centre_eV": -5.0, "lower_mark_eV": -5.4, "upper_mark_eV": -4.5}}, "states_at_the_fermi_level_per_eV_per_atom": 0.66, "mean_states_per_eV_per_atom_in_ranges_from_the_fermi_level": {"−1.5 to 0 eV": 0.43, "−0.3 to 0 eV": 0.64, "0 to 0.3 eV": 0.71, "0 to 1.5 eV": 1.09}, "shares_at_the_fermi_level_percent": {"Ba 5d": 61, "Ag 4d": 2, "the rest": 37}, "states_at_the_fermi_level_per_eV_per_atom_of_its_element": {"Ba 5d": 0.94, "Ag 4d": 0.026}}, "ground_state": {"method": "r²SCAN", "program": "our DFT code", "energy_above_hull_meV_per_atom": 16, "magnetic_order": "none"}, "notes_on_the_results": {"notes": ["Within 1.5 eV of the Fermi level the density of states, per eV and atom and averaged over about 0.1 eV, is highest (1.67) at +0.95 eV. It stays above half of that from +0.33 to +1.48 eV. Within 1.5 eV of the Fermi level it is lowest (0.24) at −1.10 eV."]}, "run_times": {"this_property": ["Our DFT code, r²SCAN single point with density of states, 2 runs (14 atoms, 8×8×8 k-mesh, 15×15×15 k-mesh for the density of states): 4.7 to 5.0 min each on 16 vCPUs (AMD EPYC).", "Of these, the runs added for the analysis of the shells (methods run: r²SCAN) used 80 vCPU-minutes.", "Of these, the runs added for the analysis of the Fermi level (methods run: r²SCAN) used 75 vCPU-minutes.", "A calculation may also rest on runs that weren't added for it."]}}